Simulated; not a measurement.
{"formula": "Na2Be4(B2O5)(BO3)2", "space_group": "P1", "property": "relaxed structure and ground state", "method": {"name": "HSEsol", "program": "dft", "in_general": "The crystal is relaxed with density functional theory in a plane-wave PAW code, using HSEsol, a hybrid of PBEsol with a quarter of exact exchange at short range, with spin. DFT starts from a learned potential's guess (PET-MAD or PET-OMat) where that lies near the starting structure, and from the starting structure too where the guess goes far. A few collinear magnetic orders are tried wherever a moment survives, and the relaxation keeps the starting symmetry unless such an order lowers it. All this is at 0 K, for perfectly ordered crystals, without zero-point energy, spin–orbit coupling, a Hubbard U or long-range dispersion forces. Here r²SCAN relaxes each crystal first and searches its magnetic orders. HSEsol then relaxes it again on a coarser k-mesh, and its energy is corrected to the usual mesh by the change that r²SCAN shows between the two. In HSE06, where we tested it, that leaves an error of about 2 meV per atom in an insulator, and up to 20 in a metal. Where both functionals give a crystal no moments and a gap of over 0.15 eV, and r²SCAN shows that the coarser mesh displaces its structure, that is corrected in the same way."}, "structure": {"cell": {"a": 8.782, "b": 12.693, "c": 15.142, "alpha": 89.98, "beta": 89.97, "gamma": 69.68}, "sites": [["Na", "1a", 0, 0, 0], ["Na", "1a", -0.0004, 0.505, 0.6605], ["Na", "1a", 0.0235, 0.4345, 0.2039], ["Na", "1a", 0.0276, 0.9523, 0.533], ["Na", "1a", 0.1127, 0.5441, 0.9014], ["Na", "1a", 0.1222, 0.9863, 0.7609], ["Na", "1a", 0.1265, 0.4684, 0.4365], ["Na", "1a", 0.1826, 0.9091, 0.2978], ["Na", "1a", 0.4742, 0.0317, 0.7959], ["Na", "1a", 0.5203, 0.4876, 0.938], ["Na", "1a", 0.5244, 0.9623, 0.2587], ["Na", "1a", 0.5269, 0.4153, 0.4034], ["Na", "1a", 0.6227, 0.0068, 0.0396], ["Na", "1a", 0.6249, 0.512, 0.6989], ["Na", "1a", 0.6466, 0.9623, 0.5083], ["Na", "1a", 0.6599, 0.4365, 0.1579], ["Be", "1a", 0.0337, 0.7942, 0.8867], ["Be", "1a", 0.0343, 0.2652, 0.0604], ["Be", "1a", 0.0434, 0.2736, 0.5511], ["Be", "1a", 0.0609, 0.742, 0.3924], ["Be", "1a", 0.0974, 0.1881, 0.8889], ["Be", "1a", 0.1035, 0.6883, 0.0547], ["Be", "1a", 0.1065, 0.1519, 0.3962], ["Be", "1a", 0.112, 0.66, 0.5613], ["Be", "1a", 0.2893, 0.2982, 0.8059], ["Be", "1a", 0.3012, 0.7784, 0.6362], ["Be", "1a", 0.3084, 0.2552, 0.3083], ["Be", "1a", 0.3147, 0.7714, 0.1453], ["Be", "1a", 0.3305, 0.1827, 0.645], ["Be", "1a", 0.3332, 0.7007, 0.8082], ["Be", "1a", 0.333, 0.1784, 0.1366], ["Be", "1a", 0.3569, 0.6532, 0.3024], ["Be", "1a", 0.532, 0.2814, 0.0619], ["Be", "1a", 0.5393, 0.7901, 0.8964], ["Be", "1a", 0.5443, 0.2548, 0.555], ["Be", "1a", 0.5496, 0.7566, 0.3892], ["Be", "1a", 0.5904, 0.1926, 0.8948], ["Be", "1a", 0.6063, 0.6702, 0.0514], ["Be", "1a", 0.6105, 0.6788, 0.5602], ["Be", "1a", 0.6173, 0.1487, 0.3873], ["Be", "1a", 0.791, 0.2941, 0.8103], ["Be", "1a", 0.8065, 0.7645, 0.1465], ["Be", "1a", 0.8073, 0.7868, 0.6377], ["Be", "1a", 0.8146, 0.2547, 0.3057], ["Be", "1a", 0.8282, 0.698, 0.8048], ["Be", "1a", 0.8334, 0.1675, 0.1382], ["Be", "1a", 0.8351, 0.1903, 0.6466], ["Be", "1a", 0.8532, 0.6563, 0.3119], ["B", "1a", 0.061, 0.2401, 0.7237], ["B", "1a", 0.0718, 0.7266, 0.7241], ["B", "1a", 0.0774, 0.1965, 0.2251], ["B", "1a", 0.0823, 0.7097, 0.2239], ["B", "1a", 0.3022, 0.2474, 0.9741], ["B", "1a", 0.3052, 0.4845, 0.0921], ["B", "1a", 0.3114, 0.7481, 0.9757], ["B", "1a", 0.315, 0.9858, 0.9374], ["B", "1a", 0.3157, 0.4612, 0.2606], ["B", "1a", 0.3214, 0.972, 0.1073], ["B", "1a", 0.3296, 0.98, 0.6065], ["B", "1a", 0.3302, 0.2047, 0.4739], ["B", "1a", 0.3329, 0.7083, 0.4745], ["B", "1a", 0.3398, 0.9592, 0.4374], ["B", "1a", 0.344, 0.4888, 0.7641], ["B", "1a", 0.3477, 0.4589, 0.593], ["B", "1a", 0.5648, 0.7466, 0.724], ["B", "1a", 0.5658, 0.2308, 0.7259], ["B", "1a", 0.5731, 0.2079, 0.2236], ["B", "1a", 0.5888, 0.6949, 0.2227], ["B", "1a", 0.7996, -0.0057, 0.85], ["B", "1a", 0.8077, 0.2388, 0.975], ["B", "1a", 0.8166, 0.74, 0.9749], ["B", "1a", 0.8161, 0.4732, 0.5164], ["B", "1a", 0.8179, 0.2211, 0.474], ["B", "1a", 0.8185, 0.9885, 0.6814], ["B", "1a", 0.8194, 0.4571, 0.3505], ["B", "1a", 0.8256, 0.7213, 0.4735], ["B", "1a", 0.8346, 0.9643, 0.1815], ["B", "1a", 0.8397, 0.49, 0.8464], ["B", "1a", 0.8422, 0.4707, 0.015], ["B", "1a", 0.8656, 0.9496, 0.3509], ["O", "1a", 0.0039, 0.7132, 0.1461], ["O", "1a", 0.0098, 0.1796, 0.3022], ["O", "1a", 0.0142, 0.6923, 0.3013], ["O", "1a", 0.187, 0.0212, 0.4135], ["O", "1a", 0.2007, 0.5301, 0.5674], ["O", "1a", 0.2073, 0.2555, 0.7231], ["O", "1a", 0.2102, 0.5608, 0.0353], ["O", "1a", 0.2131, 0.7483, 0.723], ["O", "1a", 0.2111, 0.0596, 0.8814], ["O", "1a", 0.2166, 0.2224, 0.2241], ["O", "1a", 0.2192, 0.2619, 0.8966], ["O", "1a", 0.2273, 0.2403, 0.0515], ["O", "1a", 0.2288, 0.7259, 0.2264], ["O", "1a", 0.2297, 0.7586, 0.8971], ["O", "1a", 0.2304, 0.757, 0.0536], ["O", "1a", 0.2432, 0.7252, 0.5505], ["O", "1a", 0.2433, 0.2256, 0.5505], ["O", "1a", 0.2459, 0.478, 0.1769], ["O", "1a", 0.2475, 0.2108, 0.3964], ["O", "1a", 0.2508, 0.9099, 0.6303], ["O", "1a", 0.2617, 0.4275, 0.8], ["O", "1a", 0.2605, 0.9745, 0.022], ["O", "1a", 0.2599, 0.6983, 0.3968], ["O", "1a", 0.2862, 0.3849, 0.3147], ["O", "1a", 0.3068, 0.8961, 0.1656], ["O", "1a", 0.3522, 0.0551, 0.6631], ["O", "1a", 0.381, 0.5679, 0.8113], ["O", "1a", 0.3938, 0.0467, 0.1297], ["O", "1a", 0.3941, 0.9722, 0.5216], ["O", "1a", 0.4032, 0.4674, 0.6781], ["O", "1a", 0.4047, 0.523, 0.2878], ["O", "1a", 0.4449, 0.8873, 0.3807], ["O", "1a", 0.4444, 0.3823, 0.5371], ["O", "1a", 0.455, 0.413, 0.0693], ["O", "1a", 0.4634, 0.2347, 0.9759], ["O", "1a", 0.4657, 0.9211, 0.9119], ["O", "1a", 0.475, 0.7246, 0.9731], ["O", "1a", 0.4844, 0.7488, 0.8015], ["O", "1a", 0.4879, 0.2246, 0.8035], ["O", "1a", 0.4895, 0.7046, 0.4756], ["O", "1a", 0.4902, 0.2175, 0.1465], ["O", "1a", 0.4951, 0.1816, 0.4745], ["O", "1a", 0.4989, 0.2112, 0.649], ["O", "1a", 0.4999, 0.7211, 0.6482], ["O", "1a", 0.5058, 0.1857, 0.2992], ["O", "1a", 0.5103, 0.6927, 0.1455], ["O", "1a", 0.5134, 0.6932, 0.3013], ["O", "1a", 0.6911, 0.54, 0.0358], ["O", "1a", 0.6961, 0.0631, 0.9086], ["O", "1a", 0.7064, 0.254, 0.7256], ["O", "1a", 0.7101, 0.7632, 0.723], ["O", "1a", 0.7207, 0.2212, 0.2238], ["O", "1a", 0.7185, 0.2599, 0.8995], ["O", "1a", 0.7231, 0.0199, 0.3834], ["O", "1a", 0.7264, 0.5523, 0.5732], ["O", "1a", 0.7311, 0.2408, 0.0537], ["O", "1a", 0.7347, 0.7516, 0.5488], ["O", "1a", 0.7351, 0.2264, 0.3959], ["O", "1a", 0.7363, 0.746, 0.8969], ["O", "1a", 0.7392, 0.2243, 0.5518], ["O", "1a", 0.7407, 0.7349, 0.0522], ["O", "1a", 0.7418, 0.6993, 0.2233], ["O", "1a", 0.7445, -0.0027, 0.7638], ["O", "1a", 0.7465, 0.7259, 0.3955], ["O", "1a", 0.7485, 0.8968, 0.1623], ["O", "1a", 0.7519, 0.4613, 0.4342], ["O", "1a", 0.7586, 0.4242, 0.817], ["O", "1a", 0.7978, 0.3831, 0.2917], ["O", "1a", 0.8095, 0.9096, 0.6243], ["O", "1a", 0.8473, 0.041, 0.1224], ["O", "1a", 0.8662, 0.5673, 0.7928], ["O", "1a", 0.8987, 0.0585, 0.6599], ["O", "1a", 0.9045, 0.4783, 0.9315], ["O", "1a", 0.9035, 0.5252, 0.3293], ["O", "1a", 0.9088, 0.9564, 0.2631], ["O", "1a", 0.9303, 0.3936, 0.0739], ["O", "1a", 0.9506, 0.9249, 0.8728], ["O", "1a", 0.9685, 0.4053, 0.5374], ["O", "1a", 0.9728, 0.7398, 0.9735], ["O", "1a", 0.9723, 0.2134, 0.9738], ["O", "1a", 0.9774, 0.2099, 0.474], ["O", "1a", 0.977, 0.8738, 0.4021], ["O", "1a", 0.9841, 0.2384, 0.646], ["O", "1a", 0.9888, 0.2262, 0.8008], ["O", "1a", 0.9916, 0.6867, 0.4749], ["O", "1a", 0.9968, 0.7256, 0.8028], ["O", "1a", 1.0015, 0.7053, 0.6489], ["O", "1a", 1.002, 0.1946, 0.1465]], "relaxed_in": "HSEsol", "starting_structure": "a measured one from the Crystallography Open Database", "before_relaxation": {"space_group": "P1", "cell": {"a": 8.844, "b": 12.735, "c": 15.25, "alpha": 89.93, "beta": 89.99, "gamma": 69.72}, "sites": [["Na", "1a", 0, 0, 0], ["Na", "1a", 0.0025, 0.5098, 0.6592], ["Na", "1a", 0.0174, 0.4469, 0.1992], ["Na", "1a", 0.0224, 0.9625, 0.5289], ["Na", "1a", 0.1113, 0.5504, 0.8976], ["Na", "1a", 0.1203, 0.9934, 0.7582], ["Na", "1a", 0.124, 0.4772, 0.4324], ["Na", "1a", 0.1764, 0.9208, 0.2933], ["Na", "1a", 0.472, 0.0388, 0.7917], ["Na", "1a", 0.5167, 0.4963, 0.934], ["Na", "1a", 0.5195, 0.9737, 0.256], ["Na", "1a", 0.5231, 0.4264, 0.3996], ["Na", "1a", 0.6191, 0.0129, 0.0351], ["Na", "1a", 0.6266, 0.5157, 0.694], ["Na", "1a", 0.6404, 0.9753, 0.5073], ["Na", "1a", 0.6527, 0.4481, 0.1559], ["Be", "1a", 0.0294, 0.8028, 0.8827], ["Be", "1a", 0.0321, 0.2748, 0.0568], ["Be", "1a", 0.0405, 0.2827, 0.5473], ["Be", "1a", 0.0571, 0.751, 0.3886], ["Be", "1a", 0.0942, 0.1981, 0.8851], ["Be", "1a", 0.1, 0.6957, 0.051], ["Be", "1a", 0.1042, 0.1602, 0.3929], ["Be", "1a", 0.1083, 0.6684, 0.5578], ["Be", "1a", 0.2859, 0.3081, 0.802], ["Be", "1a", 0.2971, 0.7875, 0.6321], ["Be", "1a", 0.3056, 0.2641, 0.3047], ["Be", "1a", 0.3092, 0.7814, 0.1414], ["Be", "1a", 0.3294, 0.1906, 0.6412], ["Be", "1a", 0.3289, 0.7095, 0.8042], ["Be", "1a", 0.3299, 0.1873, 0.1324], ["Be", "1a", 0.3536, 0.662, 0.2982], ["Be", "1a", 0.5298, 0.2902, 0.0581], ["Be", "1a", 0.5354, 0.7984, 0.8928], ["Be", "1a", 0.5425, 0.2648, 0.5514], ["Be", "1a", 0.5459, 0.7662, 0.3854], ["Be", "1a", 0.5873, 0.201, 0.8906], ["Be", "1a", 0.6022, 0.6788, 0.0479], ["Be", "1a", 0.6065, 0.6871, 0.557], ["Be", "1a", 0.6148, 0.1574, 0.3841], ["Be", "1a", 0.7879, 0.3041, 0.8077], ["Be", "1a", 0.8017, 0.7743, 0.1429], ["Be", "1a", 0.8032, 0.7953, 0.6339], ["Be", "1a", 0.8116, 0.2641, 0.302], ["Be", "1a", 0.8241, 0.706, 0.8007], ["Be", "1a", 0.8313, 0.1758, 0.1346], ["Be", "1a", 0.8325, 0.1986, 0.643], ["Be", "1a", 0.8495, 0.6652, 0.3087], ["B", "1a", 0.0581, 0.2491, 0.7201], ["B", "1a", 0.0668, 0.736, 0.7201], ["B", "1a", 0.0751, 0.2052, 0.2217], ["B", "1a", 0.0776, 0.719, 0.2201], ["B", "1a", 0.2983, 0.2576, 0.9704], ["B", "1a", 0.3018, 0.4925, 0.0885], ["B", "1a", 0.3069, 0.7564, 0.9718], ["B", "1a", 0.3118, 0.9954, 0.9335], ["B", "1a", 0.3141, 0.4692, 0.2566], ["B", "1a", 0.3169, 0.982, 0.1032], ["B", "1a", 0.3259, 0.9886, 0.6025], ["B", "1a", 0.3265, 0.2142, 0.4708], ["B", "1a", 0.3291, 0.7163, 0.4704], ["B", "1a", 0.3363, 0.9676, 0.4331], ["B", "1a", 0.3386, 0.4991, 0.7599], ["B", "1a", 0.3451, 0.4696, 0.5889], ["B", "1a", 0.56, 0.7553, 0.7199], ["B", "1a", 0.5625, 0.241, 0.722], ["B", "1a", 0.5708, 0.2164, 0.22], ["B", "1a", 0.585, 0.7037, 0.2192], ["B", "1a", 0.7959, 0.003, 0.8471], ["B", "1a", 0.8056, 0.2468, 0.9714], ["B", "1a", 0.8122, 0.749, 0.9709], ["B", "1a", 0.8126, 0.482, 0.5125], ["B", "1a", 0.8151, 0.2298, 0.4704], ["B", "1a", 0.8161, 0.9964, 0.678], ["B", "1a", 0.8167, 0.4661, 0.3471], ["B", "1a", 0.8209, 0.7303, 0.4698], ["B", "1a", 0.83, 0.973, 0.179], ["B", "1a", 0.8353, 0.499, 0.8435], ["B", "1a", 0.8389, 0.4804, 0.0116], ["B", "1a", 0.8614, 0.9582, 0.3486], ["O", "1a", 0, 0.7215, 0.1423], ["O", "1a", 0.0072, 0.1879, 0.2985], ["O", "1a", 0.0105, 0.701, 0.2976], ["O", "1a", 0.1843, 0.0297, 0.4107], ["O", "1a", 0.1979, 0.5389, 0.5634], ["O", "1a", 0.2043, 0.2634, 0.7195], ["O", "1a", 0.2068, 0.5687, 0.0318], ["O", "1a", 0.2081, 0.7584, 0.719], ["O", "1a", 0.2094, 0.0693, 0.8768], ["O", "1a", 0.2144, 0.2308, 0.2205], ["O", "1a", 0.2153, 0.273, 0.893], ["O", "1a", 0.2244, 0.2505, 0.0481], ["O", "1a", 0.2242, 0.735, 0.2226], ["O", "1a", 0.2254, 0.768, 0.8933], ["O", "1a", 0.2256, 0.7662, 0.0497], ["O", "1a", 0.2391, 0.735, 0.5465], ["O", "1a", 0.2398, 0.2351, 0.5467], ["O", "1a", 0.2416, 0.4859, 0.1728], ["O", "1a", 0.2447, 0.2201, 0.3927], ["O", "1a", 0.2468, 0.9201, 0.6258], ["O", "1a", 0.2545, 0.4376, 0.7924], ["O", "1a", 0.2555, 0.9848, 0.0178], ["O", "1a", 0.2571, 0.7049, 0.3931], ["O", "1a", 0.285, 0.3937, 0.311], ["O", "1a", 0.2996, 0.9064, 0.1613], ["O", "1a", 0.3532, 0.0625, 0.658], ["O", "1a", 0.3751, 0.5769, 0.8082], ["O", "1a", 0.3909, 0.0552, 0.1254], ["O", "1a", 0.3922, 0.9803, 0.5174], ["O", "1a", 0.4007, 0.4792, 0.6742], ["O", "1a", 0.4037, 0.5311, 0.2819], ["O", "1a", 0.4402, 0.8964, 0.3763], ["O", "1a", 0.4438, 0.3934, 0.5339], ["O", "1a", 0.452, 0.4222, 0.0659], ["O", "1a", 0.46, 0.2443, 0.972], ["O", "1a", 0.4625, 0.9301, 0.9092], ["O", "1a", 0.4704, 0.7326, 0.9692], ["O", "1a", 0.4804, 0.7574, 0.7976], ["O", "1a", 0.4844, 0.235, 0.7996], ["O", "1a", 0.4855, 0.713, 0.4713], ["O", "1a", 0.4882, 0.2256, 0.1429], ["O", "1a", 0.4914, 0.1917, 0.4707], ["O", "1a", 0.4961, 0.2211, 0.645], ["O", "1a", 0.4957, 0.7302, 0.6441], ["O", "1a", 0.5042, 0.1928, 0.2956], ["O", "1a", 0.5056, 0.7025, 0.1416], ["O", "1a", 0.51, 0.7018, 0.2974], ["O", "1a", 0.6881, 0.5491, 0.0326], ["O", "1a", 0.69, 0.071, 0.9044], ["O", "1a", 0.7025, 0.2645, 0.7218], ["O", "1a", 0.7059, 0.7716, 0.7191], ["O", "1a", 0.7174, 0.2304, 0.22], ["O", "1a", 0.7169, 0.267, 0.8955], ["O", "1a", 0.72, 0.0286, 0.382], ["O", "1a", 0.722, 0.5607, 0.5693], ["O", "1a", 0.7288, 0.2491, 0.05], ["O", "1a", 0.7309, 0.7604, 0.5451], ["O", "1a", 0.7321, 0.2351, 0.3921], ["O", "1a", 0.7324, 0.755, 0.8931], ["O", "1a", 0.7364, 0.2334, 0.5482], ["O", "1a", 0.7355, 0.7455, 0.0484], ["O", "1a", 0.7384, 0.7074, 0.2192], ["O", "1a", 0.7413, 0.0055, 0.7604], ["O", "1a", 0.7425, 0.7351, 0.3914], ["O", "1a", 0.745, 0.9058, 0.1601], ["O", "1a", 0.7489, 0.4701, 0.4306], ["O", "1a", 0.753, 0.4337, 0.8154], ["O", "1a", 0.7941, 0.3926, 0.2882], ["O", "1a", 0.806, 0.9188, 0.6212], ["O", "1a", 0.8453, 0.0487, 0.1197], ["O", "1a", 0.8631, 0.5754, 0.7892], ["O", "1a", 0.8957, 0.0671, 0.6572], ["O", "1a", 0.9011, 0.4884, 0.9285], ["O", "1a", 0.9014, 0.5335, 0.3259], ["O", "1a", 0.903, 0.9671, 0.2608], ["O", "1a", 0.9279, 0.4038, 0.0701], ["O", "1a", 0.9465, 0.9344, 0.8699], ["O", "1a", 0.9655, 0.4145, 0.534], ["O", "1a", 0.9684, 0.7486, 0.9699], ["O", "1a", 0.9691, 0.2234, 0.9701], ["O", "1a", 0.9747, 0.2181, 0.4702], ["O", "1a", 0.9746, 0.883, 0.3982], ["O", "1a", 0.9812, 0.247, 0.6426], ["O", "1a", 0.9853, 0.236, 0.7972], ["O", "1a", 0.9874, 0.6957, 0.471], ["O", "1a", 0.9923, 0.7348, 0.799], ["O", "1a", 0.9978, 0.714, 0.645], ["O", "1a", 0.9995, 0.2037, 0.1427]]}}, "values": {"volume_Å3_per_atom": 9.42, "density_g_per_cm3": 2.53, "formation_energy_eV_per_atom": -2.662, "magnetic_order": "none"}, "measured": ["The calculation began from the structure of COD 4121298 (Journal of the American Chemical Society, 2013, doi:10.1021/ja410543w)."], "notes_on_the_results": {"notes": ["Relaxed Na₂Be₄(B₂O₅)(BO₃)₂: space group P1, 168 atoms in the primitive cell, 9.42 Å³ per atom, 2.53 g/cm³", "Neighbours: Na1 has 7 O (3 at 2.22 to 2.26 and 4 at 2.66 to 3.15 Å) and 2 Be at 2.98 and 3.05 Å [2 more O at 3.25 to 3.33 Å]. Na2 has 7 O (5 at 2.32 to 2.62 and 2 at 3.03 to 3.20 Å) and 1 Be at 2.91 Å [3 more O at 3.42 to 3.51 Å]. Na3 has 6 O (3 at 2.24 to 2.28 and 3 at 2.65 to 2.74 Å) [1 more O at 3.23 Å]. Na4 has 6 O at 2.33 to 2.86 Å [2 more O at 3.27 to 3.32 Å]. Na5 has 7 O (3 at 2.22 to 2.30 and 4 at 2.60 to 2.83 Å) [1 more O at 3.23 Å]. Na6 and Na13 have 7 O (4 at 2.27 to 2.56 and 3 at 2.81 to 2.99 Å) [1 more O at 3.25 to 3.27 Å]. Na7 has 6 O (5 at 2.31 to 2.67 and 1 at 3.03 Å) [1 more O at 3.13 Å]. Na8 has 7 O (6 at 2.26 to 2.55 and 1 at 2.93 Å) and 1 Be at 2.89 Å [2 more O at 3.23 to 3.24 Å]. Na9 has 6 O at 2.25 to 2.72 Å [2 more O at 3.19 to 3.24 Å]. Na10 has 7 O (3 at 2.31 to 2.36 and 4 at 2.68 to 2.95 Å) [2 more O at 3.34 to 3.36 Å]. Na11 has 6 O (3 at 2.29 to 2.36 and 3 at 2.73 to 2.85 Å) [2 more O at 3.26 to 3.35 Å]. Na12 has 5 O at 2.24 to 2.64 Å [1 more O at 2.83 Å]. Na14 has 7 O (3 at 2.22 to 2.24 and 4 at 2.61 to 3.12 Å) and 2 Be at 2.95 and 3.13 Å [1 more O at 3.22 Å]. Na15 has 5 O (3 at 2.19 to 2.22 and 2 at 2.59 to 2.68 Å) [1 more O at 2.99 Å]. Na16 has 8 O at 2.34 to 3.06 Å and 1 Be at 2.96 Å [2 more O at 3.48 to 3.50 Å]. Be1 to Be32 have 4 O at 1.56 to 1.68 Å [BeO₄ tetrahedron, angles 104 to 118°]. B1 to B32 have 3 O at 1.34 to 1.40 Å. O1 to O3, O11, O12, O14, O17, O19, O38, O40, O43, O47, O51, O59 to O62, O64, O81, O83 and O88 have 1 B at 1.36 to 1.37 Å and 2 Be at 1.61 to 1.66 Å. O4, O25, O26, O31, O36, O54, O55, O67 and O68 have 1 B at 1.35 Å, 1 Be at 1.57 to 1.60 Å and 2 Na (1 at 2.21 to 2.34 and 1 at 2.62 to 2.90 Å). O5, O9, O20, O28, O32, O34, O48, O65, O70, O72, O74, O78 and O82 have 1 B at 1.35 to 1.36 Å, 1 Be at 1.56 to 1.60 Å and 2 Na at 2.24 to 2.56 Å. O6 has 1 B at 1.36 Å, 2 Be at 1.63 and 1.65 Å and 2 Na at 3.19 and 3.20 Å. O7, O21 and O33 have 1 B at 1.34 to 1.35 Å, 1 Be at 1.57 to 1.59 Å and 2 Na (1 at 2.22 to 2.24 and 1 at 2.95 to 3.03 Å). O8, O10, O16, O23, O35, O37, O42, O45, O52, O53, O56, O80 and O84 to O86 have 1 B at 1.36 to 1.37 Å, 2 Be at 1.61 to 1.68 Å and 1 Na at 2.63 to 2.94 Å. O13, O39, O44, O57, O58, O79 and O87 have 1 B at 1.37 to 1.38 Å, 2 Be at 1.62 to 1.67 Å and 1 Na at 2.46 to 2.61 Å. O15, O41, O46 and O50 have 1 B at 1.36 to 1.37 Å, 2 Be at 1.61 to 1.66 Å and 1 Na at 2.99 to 3.15 Å. O18, O22, O29, O30, O63, O66, O73 and O75 have 2 B at 1.39 to 1.40 Å (129 to 140° apart) and 1 Na at 2.19 to 2.33 Å. O24, O27, O49 and O71 have 1 B at 1.35 to 1.36 Å, 1 Be at 1.58 to 1.60 Å and 3 Na (1 at 2.27 to 2.34 and 2 at 2.63 to 2.86 Å). O69, O76 and O77 have 1 B at 1.35 to 1.36 Å, 1 Be at 1.58 Å and 2 Na (1 at 2.22 to 2.26 and 1 at 2.56 to 2.58 Å). The shortest Be–Be distance is 2.72 Å, Na–B 2.72 Å and Na–Na 3.26 Å.", "DFT ends in this structure both from the starting structure and from a learned potential's guess. Those two relaxations were in r²SCAN, from whose result HSEsol went on.", "Formation energy: −2.662 eV per atom, from bcc Na (space group Im-3m), hcp Be (space group P6_3/mmc), α-rhombohedral B (space group R-3m) and O₂ molecules.", "Magnetism: no moments.", "r²SCAN had relaxed the crystal to 9.55 Å³ per atom.", "Band gap (HSEsol): no result, since the search for the band edges couldn't be completed."]}, "run_times": {"this_calculation": ["The learned potential PET-MAD, first guess at the structure, which DFT may not use (168 atoms): 5.6 min on 4 vCPUs (AMD EPYC).", "r²SCAN single point, 5 runs (168 atoms): from 35 s (2 k-points) to 4.1 min (32 k-points) on 16 vCPUs, summing to 12 min.", "r²SCAN relaxation, 2 runs (168 atoms, 5 steps): 93 s (8 k-points) and 1.8 min (6 k-points) on 16 vCPUs (AMD EPYC).", "HSEsol relaxation (168 atoms, 2 k-points, 8 steps): 32 min on 32 vCPUs (AMD EPYC).", "r²SCAN single point with band energies, 2 runs (168 atoms, 8 k-points): 3.5 min (bands at 15 k-points) and 4.2 min (bands at 44 k-points) on 16 vCPUs (Intel Xeon).", "HSEsol single point with band energies, unfinished (168 atoms, 4 k-points, bands at 1 k-point): 10 h on 32 vCPUs (Intel Xeon).", "Together these used 343 vCPU-hours."]}}